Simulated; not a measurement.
{"formula": "Sr2Pt3AgSn4", "space_group": "P-4m2", "property": "relaxed structure and formation energy", "method": {"name": "r²SCAN", "program": "our DFT code", "known_error": "On alloys and other crystals with few anions or none in our tests, it missed measured formation enthalpies by 0.05 eV per atom and volumes by 1.5% on average. Its competing phases and elements may have used any of our builds. Put on one zero, their energies agreed within 0.13 meV per atom in nine of ten, but about one magnetic run in fifty ended in another state."}, "notes": ["A learned potential took the relaxation's first steps, and DFT finished it. No distortion of lower symmetry was looked for, except any that an order of spins or orbitals brings, so the crystal may be unstable against one.", "The values with spin–orbit coupling rest on a further run, with no atom moved. All the others leave it out. In our tests on six compounds, our DFT code and VASP differed by 0.01 eV per atom on average in the coupling's effect on the formation energy.", "The hull is built from a list of measured and predicted phases of these elements, in the same method. Most of those were relaxed by a learned potential and then loosely by DFT, which in a few left the potential's cell as it was.", "In our tests the cohesive energies of 22 transition metals missed by 0.4 eV per atom on average, and a compound carries its elements' errors in proportion.", "The states at the Fermi level are averaged over about 0.1 eV.", "A label such as Pt1 counts that element's sites, in the structure's order.", "The formation energy is relative to fcc Sr (ferromagnetic in r²SCAN, unlike the real metal; the moments lower that metal by about 8 meV per Sr atom), fcc Pt, fcc Ag and grey Sn.", "Our list of phases has no other structure of this formula, so none was compared.", "r²SCAN puts grey tin, the reference for Sn, about 0.1 eV per atom too far below white tin, the metal (against the real difference in Mehl et al., arXiv:2010.07168). So a metal's formation energy can be about 0.1 eV too high for each Sn atom, as our fit to measured intermetallics also finds, with a wide scatter. That changes its energy above the hull only where elemental Sn is a competing phase."], "values": {"formation_energy_eV_per_atom": -0.743, "energy_above_hull_meV_per_atom": 13, "cohesive_energy_eV_per_atom": 4.4, "band_gap_eV": 0.0, "states_at_fermi_level_per_eV_per_atom": 0.41, "unenhanced_sommerfeld_coefficient_mJ_per_K2_per_mol_of_atoms": 0.96, "density_g_per_cm3": 9.46, "volume_Å3_per_atom": 23.59, "magnetic_order": "none", "formation_energy_with_spin_orbit_eV_per_atom": -0.722, "band_gap_with_spin_orbit_eV": 0.0, "states_at_fermi_level_with_spin_orbit_per_eV_per_atom": 0.41, "dimensions_of_bonding": 3, "is_polar": false, "nearest_neighbours_Å": {"Pt–Sn": 2.65, "Ag–Sn": 2.73, "Sr–Pt": 3.54}, "neighbours": {"Sr": "6 Pt (2 at 3.54 and 4 at 3.59 Å), 2 Ag at 3.54 Å and 8 Sn (4 at 3.54 and 4 at 3.59 Å) [1 more Sn at 4.05 Å]", "Pt1": "4 Sn at 2.73 Å, 4 Ag at 3.31 Å and 4 Sr at 3.54 Å", "Pt2": "5 Sn (1 at 2.65 and 4 at 2.69 Å) and 4 Sr at 3.59 Å", "Ag": "4 Sn at 2.73 Å, 4 Pt at 3.31 Å and 4 Sr at 3.54 Å", "Sn1 and Sn2": "4 Pt at 2.69 Å, 4 Sn at 3.31 Å and 4 Sr at 3.59 Å [distorted cuboctahedron]", "Sn3": "3 Pt (1 at 2.65 and 2 at 2.73 Å), 2 Ag at 2.73 Å and 4 Sr at 3.54 Å [1 more Sr at 4.05 Å]"}, "lowest_mixture_of_other_formulas": [{"formula": "Sr6Pt11Sn12", "space_group": "Ibam", "share_of_atoms": 0.58, "formation_energy_eV_per_atom": -0.857, "structure_is_from": "the Materials Project"}, {"formula": "SrPtSn2", "space_group": "Cmcm", "share_of_atoms": 0.32, "formation_energy_eV_per_atom": -0.806, "structure_is_by_analogy": true}, {"formula": "Ag", "share_of_atoms": 0.1}], "energy_above_that_mixture_meV_per_atom": 13}, "structure": {"cell": {"a": 4.686, "c": 10.74}, "sites": [["Sr", "2g", 0, 0.5, 0.2468], ["Pt", "1a", 0, 0, 0], ["Pt", "2g", 0, 0.5, 0.6234], ["Ag", "1b", 0.5, 0.5, 0], ["Sn", "1c", 0.5, 0.5, 0.5], ["Sn", "1d", 0, 0, 0.5], ["Sn", "2g", 0, 0.5, 0.8701]], "relaxed_in": "r²SCAN", "before_relaxation": {"source": "a calculated one from the Alexandria database", "space_group": "P-4m2", "cell": {"a": 4.687, "c": 10.962}, "sites": [["Sr", "2g", 0, 0.5, 0.2471], ["Pt", "1a", 0, 0, 0], ["Pt", "2g", 0, 0.5, 0.626], ["Ag", "1b", 0.5, 0.5, 0], ["Sn", "1c", 0.5, 0.5, 0.5], ["Sn", "1d", 0, 0, 0.5], ["Sn", "2g", 0, 0.5, 0.8694]]}}, "notes_on_the_results": {"notes": ["No lower state came from starting with parallel spins."]}, "run_times": {"relaxation_and_ground_state": ["The learned potential PET-MAD, first guess at the structure, which DFT may not use (10 atoms): 12 s on 4 vCPUs (AMD EPYC).", "Our DFT code, r²SCAN single point, 5 runs (10 atoms): from 16 s (128 k-points, light settings) to 33 s (384 k-points) on 4 vCPUs (AMD EPYC), summing to 1.8 min.", "Our DFT code, r²SCAN relaxation (10 atoms, 192 k-points, 4 steps): 13 s on 16 vCPUs (AMD EPYC).", "Our DFT code, r²SCAN single point with band energies (10 atoms, 196 k-points, bands at 111 k-points): 14 s on 16 vCPUs (AMD EPYC).", "Our DFT code, r²SCAN single point with density of states (10 atoms, 72 k-points, 576-point k-mesh for the density of states): 24 s on 4 vCPUs (AMD EPYC).", "Our DFT code, r²SCAN+SOC single point with density of states (10 atoms, 72 k-points, 576-point k-mesh for the density of states): 29 s on 16 vCPUs (AMD EPYC).", "Together these used 25 vCPU-minutes."]}}